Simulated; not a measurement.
{"film": "amorphous InGaZnO₄ of low density (5.53 g/cm³)", "defect": "an oxygen vacancy", "method": "Plane-wave PAW DFT in VASP 6.6.1, with the potentials In_d, Ga_d_GW, Zn, O and H, at 450 eV, in a periodic amorphous cell of about 72 metal atoms, made self-consistent at the one k-point (¼, ¼, ¼). Each run begins with a rough one in PBEsol, which in a charged cell gives a BRMIX warning, as it starts from neutral atoms. Every run is a single point at a structure that r²SCAN relaxed in our DFT code, in a cell that a learned potential had quenched. A defect's structure is a minimum from a search about one site. It needn't be the lowest there, nor its charge the stable one. The cell has one defect for about 100 O, and a uniform background cancels any charge. Its O are matched to the perfect film's by the least movement, which also names any vacant site, and a distance from the defect is from the nearest of that site and its H. r²SCAN and LAK are meta-GGAs, and HSE06 is a screened hybrid. A hyperfine coupling, as ESR or ENDOR sees it, is between the cell's one unpaired electron and a nucleus, with the atoms at rest, scalar relativity and no spin–orbit coupling. It has an isotropic (Fermi contact) part and a dipolar one, and its principal values include both. The core's polarisation is included for O, and left out for the metals. The nuclear g-factors are 5.586 for ¹H, −0.758 for ¹⁷O, 1.231 for ¹¹⁵In, 1.344 for ⁶⁹Ga and 0.350 for ⁶⁷Zn, from PySCF's table. An atom's spin is that within its own sphere, so the atoms' spins add up to less than one, and H's small sphere holds only about 37% of a neutral H atom's. The spread is the share of the atoms over which the spin lies, by the participation ratio of their spins' sizes. The pattern's standard deviation is that in field of all the ESR lines together, resolved splittings included, from the couplings of all the cell's In, Ga and H, taken as those isotopes, over all directions, at a g of 2 and in a much greater field. It isn't one line's width, and where one nucleus gives most of it, ESR may see separate lines. In, Ga and Zn count as bonded to O within 2.65, 2.35 and 2.5 Å, and to H within 2.45, 2.2 and 2.25, and H to O within 1.3.", "film's_making": "The film is modelled by 8 cubic, periodic and stoichiometric cells of 168 atoms, with no surface and no hydrogen of their own. A learned potential cooled each from a melt, at 10 K/ps from 1,900 to 700 K, in a swollen box that it then released, which left it less dense, with wider voids. r²SCAN relaxed the cells to zero pressure, though a cube keeps a shear stress of about 1 GPa, and aged them: it put a vacancy (neutral, and +2) or a proton at each O, or a hydride beside each metal atom, relaxed, undid that and relaxed again, and kept any form that was over 0.04 eV lower with no O–O or metal–metal bond. A wider search can still find lower ones. A sputtered or ALD film isn't made so, and its structure may differ.", "known_errors": "Such a form is almost never the stable one, and many sites have none. Of about 2,100, 99% lay over the mean of the two neighbouring charges in HSE06, and a neutral H atom by 1.7 to 3.2 eV. In eight small radicals in r²SCAN, each element's largest principal values were on average within 3% of those of PySCF with all electrons. In another, whose spin lies in a p orbital of O, r²SCAN's isotropic part there was 50% too large, and HSE06's 4%. At a Zn with spin in its d shell, the core's term that is left out can exceed the isotropic coupling. In six defects' cells in r²SCAN, four k-points moved the largest isotropic coupling by at most 3%, though in three the gap closed, so a larger cell, which wasn't tried, might not hold the electron so. LAK's and HSE06's values are at r²SCAN's structure, and would differ at their own. No second code has repeated a film.", "lab_check": "Against the largest principal values at ten nuclei, of interstitial Zn in ZnSe, H in CaF₂, muonium in MgO and the radicals ZnH, GaO and InO, HSE06's median miss was 5%, with eight within 30%, which passes our bars of 15% and three quarters. r²SCAN's was 5%, and LAK's 6%. But the only Ga and In among them, in GaO and InO, were 46 and 68% too small in HSE06, 30 and 44% in r²SCAN, and 10 and 12% in LAK. We found no measured coupling of a vacancy, or in a film.", "series": "Hyperfine couplings: oxygen vacancies in amorphous InGaZnO₄ of low density (5.53 g/cm³)", "cell": {"name": "cell 6, site 156", "atoms_with_no_defect": "In24 Ga24 Zn24 O96", "side_Å": 13.27, "film's_density_g/cm³": 5.53}, "charge": "+1", "metals_about_the_vacant_site_in_the_perfect_film": "In3Zn", "atoms_within_4_Å_of_the_defect_or_described_below,_by_their_numbers_in_this_cell,_xyz_in_Å": "the vacant site: 0.00 0.00 0.00; O 131: -1.17 1.18 -0.72; In 23: 0.89 1.19 -1.11; Zn 61: 1.26 -1.68 -0.74; O 133: -0.60 -2.23 -0.31; In 22: -0.65 -1.70 1.72; O 101: 1.60 1.96 0.78; In 5: -2.52 1.00 0.80; In 19: 0.46 1.52 2.46; O 94: 1.54 -2.29 1.13; O 117: 0.31 -0.43 3.01; O 107: -2.53 -0.87 1.60; O 142: -1.42 2.38 1.93; O 113: 2.98 0.96 -1.60; Zn 58: -1.64 2.26 -2.22; Ga 47: -2.04 -2.64 -1.36; O 85: 0.31 2.32 -2.84; O 73: 1.88 -2.09 -2.50; Zn 56: 3.56 1.27 0.35; O 95: -0.69 -0.92 -3.76; O 162: -3.14 -1.31 -2.00; In 7: 3.76 2.71 -2.59", "electrons": "one more than O²⁻, OH⁻, H⁻ and H₂ need", "spin's_spread": {"r²SCAN": 0.059, "LAK": 0.055, "HSE06": 0.046}, "atom_with_the_most_spin_in_its_sphere": {"r²SCAN": "In 23", "LAK": "In 23", "HSE06": "In 23"}, "nuclei,_which_are_any_H_and_the_atoms_with_the_most_spin_or_contact_density": [{"nucleus": "¹¹⁵In of atom 23", "neighbours": "O at 2.09, 2.15, 2.16 and 2.16 Å; nearest metal Zn at 2.91 Å", "from_the_defect_Å": 1.85, "in_the_perfect_film": "O at 2.15, 2.15, 2.15, 2.19, 2.22 and 2.45 Å; nearest metal Zn at 2.92 Å", "moved_from_there_Å": 0.58, "spin_in_s,_p_and_d": {"r²SCAN": "0.076 0.058 0.013", "LAK": "0.080 0.066 0.011", "HSE06": "0.094 0.061 0.015"}, "isotropic_coupling_MHz": {"r²SCAN": 2355, "LAK": 2369, "HSE06": 2640}, "principal_values_MHz": {"r²SCAN": [2286, 2291, 2486], "LAK": [2293, 2297, 2516], "HSE06": [2565, 2569, 2787]}}, {"nucleus": "⁶⁷Zn of atom 61", "neighbours": "O at 1.91, 1.99 and 1.99 Å; nearest metal Zn at 2.79 Å", "from_the_defect_Å": 2.22, "in_the_perfect_film": "O at 1.94, 1.98, 2.05 and 2.07 Å; nearest metal Zn at 2.83 Å", "moved_from_there_Å": 0.27, "spin_in_s,_p_and_d": {"r²SCAN": "0.038 0.041 0.015", "LAK": "0.039 0.044 0.015", "HSE06": "0.040 0.043 0.014"}, "isotropic_coupling_MHz": {"r²SCAN": 172, "LAK": 170, "HSE06": 176}, "principal_values_MHz": {"r²SCAN": [161, 166, 189], "LAK": [158, 163, 189], "HSE06": [165, 169, 193]}}, {"nucleus": "¹⁷O of atom 113", "neighbours_(and_how_many_O_each_metal_has)": "Zn at 2.01 Å (5 O), Zn at 2.05 Å (4 O), In at 2.16 Å (5 O), In at 2.16 Å (4 O)", "from_the_defect_Å": 3.52, "in_the_perfect_film": "Zn at 2.02 Å (5 O), Zn at 2.06 Å (4 O), In at 2.17 Å (5 O), In at 2.22 Å (6 O)", "moved_from_there_Å": 0.21, "spin_in_s,_p_and_d": {"r²SCAN": "0.009 0.066 0.000", "LAK": "0.009 0.068 0.000", "HSE06": "0.011 0.067 0.000"}, "isotropic_coupling_MHz": {"r²SCAN": -84, "LAK": -85, "HSE06": -92}, "principal_values_MHz": {"r²SCAN": [-71, -71, -109], "LAK": [-73, -73, -109], "HSE06": [-78, -78, -119]}}, {"nucleus": "¹⁷O of atom 131", "neighbours_(and_how_many_O_each_metal_has)": "Zn at 1.91 Å (4 O), In at 2.04 Å (4 O), In at 2.09 Å (4 O)", "from_the_defect_Å": 1.81, "in_the_perfect_film": "Zn at 1.91 Å (4 O), In at 2.10 Å (5 O), In at 2.19 Å (6 O)", "moved_from_there_Å": 1.29, "spin_in_s,_p_and_d": {"r²SCAN": "0.009 0.046 0.000", "LAK": "0.009 0.049 0.000", "HSE06": "0.010 0.046 0.000"}, "isotropic_coupling_MHz": {"r²SCAN": -81, "LAK": -80, "HSE06": -87}, "principal_values_MHz": {"r²SCAN": [-72, -72, -99], "LAK": [-71, -71, -98], "HSE06": [-77, -77, -106]}}, {"nucleus": "¹¹⁵In of atom 5", "neighbours": "O at 2.03, 2.04, 2.06 and 2.09 Å; nearest metal Ga at 3.37 Å", "from_the_defect_Å": 2.83, "in_the_perfect_film": "O at 2.06, 2.10, 2.13, 2.14 and 2.40 Å; nearest metal Ga at 3.22 Å", "moved_from_there_Å": 0.45, "spin_in_s,_p_and_d": {"r²SCAN": "0.007 0.002 0.001", "LAK": "0.006 0.002 0.001", "HSE06": "0.007 0.002 0.001"}, "isotropic_coupling_MHz": {"r²SCAN": 223, "LAK": 182, "HSE06": 193}, "principal_values_MHz": {"r²SCAN": [220, 221, 230], "LAK": [178, 179, 188], "HSE06": [189, 189, 200]}}, {"nucleus": "¹¹⁵In of atom 7", "neighbours": "O at 2.08, 2.09, 2.12, 2.16 and 2.18 Å; nearest metal Zn at 2.94 Å", "from_the_defect_Å": 5.31, "in_the_perfect_film": "O at 2.08, 2.10, 2.15, 2.16 and 2.17 Å; nearest metal Zn at 2.96 Å", "moved_from_there_Å": 0.13, "spin_in_s,_p_and_d": {"r²SCAN": "0.005 0.003 0.001", "LAK": "0.005 0.003 0.001", "HSE06": "0.005 0.003 0.001"}, "isotropic_coupling_MHz": {"r²SCAN": 158, "LAK": 132, "HSE06": 142}, "principal_values_MHz": {"r²SCAN": [154, 155, 165], "LAK": [128, 128, 139], "HSE06": [138, 138, 150]}}], "ESR_pattern's_standard_deviation_mT": {"whole": {"r²SCAN": 244.1, "LAK": 244.7, "HSE06": 272.6}, "without_the_nucleus_that_adds_most": {"r²SCAN": 33.3, "LAK": 26.5, "HSE06": 28.5}}, "run_times": ["r²SCAN single point with spin, and hyperfine couplings, in VASP (167 atoms): 1,462 s on 16 vCPUs (Intel Xeon).", "LAK single point with spin, and hyperfine couplings, in VASP (167 atoms): 2,272 s on 16 vCPUs (Intel Xeon).", "HSE06 single point with spin, and hyperfine couplings, in VASP (167 atoms): 3,559 s on 32 vCPUs (AMD EPYC)."]}